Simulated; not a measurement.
{"formula": "NbMnFeSn", "space_group": "F-43m", "property": "altermagnetism and spin splitting", "method": {"name": "r²SCAN", "program": "our DFT code", "known_error": "Its classing of a given order agreed with a second analysis for all 137 antiferromagnets in our tests, so it is as sure as the calculated order and structure."}, "notes": ["The values leave out spin–orbit coupling.", "The remaining notes are on the crystal's structure and ground state.", "r²SCAN puts the magnetic metals Cr, Fe and Co too low in energy beside many of their compounds, so one that has been made can seem unstable, most of all where that element is among its competing phases.", "r²SCAN can give a metal moments that are too large, or that the real one lacks, and can choose the wrong order."], "caution": "The crystal's structure or ground state is in some doubt; see the notes after the results.", "structure": {"cell": {"a": 6.283}, "sites": [["Nb", "4a", 0, 0, 0], ["Mn", "4c", 0.25, 0.25, 0.25], ["Fe", "4d", 0.75, 0.75, 0.75], ["Sn", "4b", 0.5, 0.5, 0.5]], "relaxed_in": "r²SCAN", "starting_structure": "a calculated one from the Alexandria database"}, "values": {"is_altermagnet": false, "largest_spin_moment_within_a_sphere_μB": 2.94}, "ground_state": {"method": "r²SCAN", "program": "our DFT code", "energy_above_hull_meV_per_atom": 110, "magnetic_order": "antiferromagnetic"}, "repeats": [{"of": "an analysis of altermagnetism", "report": ["VASP calculated it again in r²SCAN, from its magnetic order and with no atom moved. The largest moment in an atom's sphere is 2.95 μB, where it was 2.94.", "Spin symmetry: it isn't an altermagnet, since a translation takes one spin's atoms to the other's, which makes the two spins' bands the same at every k-point. None of the orders that the ground state searched is one.", "VASP made no search of its own for magnetic orders."], "run_times": {"this_calculation": ["VASP, r²SCAN single point (8 atoms, 36 k-points, spin-polarised, light settings): 3.3 min on 4 vCPUs (Intel Xeon).", "VASP, r²SCAN single point (8 atoms, 392 k-points, spin-polarised): 48 min on 16 vCPUs (AMD EPYC).", "Together these used 13 vCPU-hours."]}}], "notes_on_the_results": {"notes": ["In the calculated order, spins are opposed in 1/3 of the Fe–Mn pairs at 3.14 Å and in 2/3 of the Fe–Fe pairs at 4.44 Å. The real crystal's pattern can be another.", "It isn't an altermagnet, since a translation takes one spin's atoms to the other's, which makes the two spins' bands the same at every k-point. None of the orders that were searched is one.", "The remaining notes are on the crystal's structure and ground state.", "In its magnetic order, a distortion strains the crystal by up to 0.8%, which is averaged out in the structure that is given."]}}